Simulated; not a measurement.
{"formula": "SiSeS", "space_group": "Ima2", "property": "surface energy and band edges", "of": {"face": "(0 1 1)", "terminations": ["S, with S at 1.11 Å and 2 Si at 1.57 Å beneath it as cut", "Se, with Se at 1.27 Å and 2 Si at 1.73 Å beneath it as cut"]}, "method": {"name": "r²SCAN+rVV10 on a slab", "program": "dft"}, "notes": ["The cut breaks no bond between nearest neighbours.", "The slab's two sides differ, so its energy and stress are their means, and any pair of numbers is in the order of the terminations.", "The slab is bare and stoichiometric. A learned potential (PET-OMat) chose its cut.", "The remaining notes are on the crystal's structure and ground state.", "The gap in r²SCAN+rVV10 is typically 20 to 30% too narrow, by our tests."], "caution": "Some of these results are doubtful; see the notes after them.", "values": {"mean_surface_energy_J_per_m2": null, "ionisation_energy_eV": null, "electron_affinity_eV": null}, "structure": {"cell": {"a": 5.67, "b": 9.736, "c": 5.747}, "sites": [["Si", "4a", 0, 0, 0], ["Se", "4b", 0.25, 0.1278, 0.2209], ["S", "4b", 0.25, 0.6118, 0.2947]], "relaxed_in": "r²SCAN+rVV10", "starting_structure": "a calculated one from the Open Quantum Materials Database", "slab": {"atoms": 30, "thickness_A": 24.7, "surface_cell": {"a": 5.67, "b": 6.32, "gamma": 63.4}}}, "ground_state": {"method": "r²SCAN+rVV10", "program": "dft", "energy_above_hull_meV_per_atom": 18, "magnetic_order": "none"}, "notes_on_the_results": {"notes": ["As cut, the slab has an electric field inside, from a polar cut or from charge that passes between its sides, and it wasn't relaxed. Another termination of this face needn't have one. Such a field tilts a slab's levels, and makes its energy depend on its thickness. So its figures are unreliable, and none is given as a value."], "on_the_method": {"known_error": "None applies, since it gives no value."}}, "run_times": {"this_property": ["The learned potential PET-OMat, first guess at the structure, which DFT may not use (6 atoms): 12 s on 4 vCPUs (AMD EPYC).", "The learned potential PET-OMat, screening and relaxations of candidate slabs, 5 runs (at most 128 atoms): from 30 s (1 face) to 3.6 min (14 faces) on 16 vCPUs (AMD EPYC), summing to 7.1 min.", "r²SCAN+rVV10 single point, 5 runs (cell with vacuum): from 15 s (30 atoms, 16 k-points) to 36 s (54 atoms, 8 k-points) on 16 vCPUs (AMD EPYC), summing to 1.9 min.", "r²SCAN+rVV10 single point, 7 runs: from 8 s (6 atoms, 108 k-points) to 20 s (18 atoms, 16 k-points, cell with vacuum) on 4 vCPUs (AMD EPYC), summing to 87 s.", "r²SCAN+rVV10 relaxation in a fixed cell, 2 runs (9 k-points, cell with vacuum, 6 steps): 15 s (18 atoms) and 20 s (30 atoms) on 16 vCPUs (AMD EPYC).", "r²SCAN+rVV10 single point with band energies (30 atoms, 16 k-points, bands at 28 k-points, cell with vacuum): 35 s on 16 vCPUs (AMD EPYC).", "r²SCAN+rVV10 single point with band energies, 2 runs (6 atoms, bands at 1 k-point): 6 s (48 k-points) and 7 s (4×4×4 k-mesh) on 4 vCPUs (AMD EPYC).", "HSE06 single point with band energies (6 atoms, 4×4×4 k-mesh, bands at 2 k-points): 12 s on 16 vCPUs (AMD EPYC).", "HSE06 single point (18 atoms, 9 k-points, cell with vacuum): 21 s on 16 vCPUs (AMD EPYC).", "Together these used 3.0 vCPU-hours.", "These runs were for 5 cuts of its faces together."]}}